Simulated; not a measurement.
{"formula": "CaPt2Sn2", "space_group": "P4/nmm", "property": "optical response and colour of a metal", "method": {"name": "r²SCAN", "program": "dft", "known_error": "In our tests on 21 metals, its reflectance near 633 nm missed the measured one by 4 percentage points in the median, but by 19 to 28 in copper, TiN and AuAl₂, and in an earlier test by 38 in VN."}, "notes": ["The spectrum is that of independent particles, without local fields or spin–orbit coupling. The free electrons' damping isn't calculated, but taken as 0.1 eV. The transitions between bands are smeared by 0.1 eV, and their lifetimes, which would smooth peaks and dips, are left out.", "A reflectance is a flat surface's at normal incidence, and the colour is that of its mirror reflection in daylight. They and ε are means over polarisations. The film is free-standing and has that mean ε, and the sunlight is AM1.5G. The sphere is far smaller than the wavelength, and a value for a range is a mean over photon energy.", "The lowest plasmon is taken as the first energy at which ε₁ rises through zero with an ε₂ under 2, or under 5 if that zero is sharp. The strongest peak of energy loss can lie far higher. Over 8 eV ε₁ often grazes zero, so the plasmon can be many eV wide, and another zero could have counted. Its energy hasn't been tested against measurement."], "caution": "The crystal's structure or ground state is in some doubt; see the notes after the results.", "structure": {"origin_choice": 2, "cell": {"a": 4.557, "c": 10.754}, "sites": [["Ca", "2c", 0.25, 0.25, 0.2406], ["Pt", "2a", 0.75, 0.25, 0], ["Pt", "2c", 0.25, 0.25, 0.631], ["Sn", "2b", 0.75, 0.25, 0.5], ["Sn", "2c", 0.25, 0.25, 0.8728]], "relaxed_in": "r²SCAN", "starting_structure": "a calculated one from the Alexandria database"}, "values": {"unscreened_plasma_energy_of_free_electrons_eV": 4.95, "least_unscreened_plasma_energy_over_polarisations_eV": 3.08, "polarisation_of_plasmon_and_onset": "across c", "lowest_plasmon_eV": 12.11, "interband_onset_eV": null, "reflectance_percent": {"450 nm": 47, "550 nm": 64, "633 nm": 66, "650 nm": 67}, "permittivity_at_633_nm": {"ε1": -10, "ε2": 13}, "interband_ε2": {"0.5 eV": 50, "0.75 eV": 60, "1 eV": 39, "1.25 eV": 25, "1.5 eV": 20, "2 eV": 12, "3 eV": 5.5, "5 eV": 6.6}, "plasmonic_quality_−ε1/ε2_at_633_nm": 0.77, "colour_CIELAB": {"L*": 83, "a*": -3, "b*": 15, "C*": 15}, "sunlight_absorbed_by_an_opaque_piece_percent": 34, "daylight_through_a_10_nm_film_percent": 38, "width_of_hyperbolic_range_eV": 0.0, "absorption_of_a_small_sphere_in_water_um2_per_um3": {"400 to 700 nm": 31, "700 to 1350 nm": 5.0}, "mean_interband_ε2_from_800_to_2500_nm": 38}, "ground_state": {"method": "r²SCAN", "program": "dft", "energy_above_hull_meV_per_atom": 51, "magnetic_order": "none"}, "notes_on_the_results": {"notes": ["The free electrons' plasma energy is 4.95 eV (5.7 across c and 3.1 along c). The plasmon is given for light polarised across c, where the crystal conducts best. That polarisation's ε₁ first rises through zero at 3.35 eV, but with an ε₂ of 6.1 that is too damped to count as a plasmon. The lowest zero that is sharp, or has little loss, is the plasmon at 12.11 eV. By axis, the lowest plasmons are: none under 8 eV (a zero at 3.35 eV is too damped) across c and 2.99 eV (a zero at 0.44 eV is too damped) along c.", "Up to 8 eV, the mean ε₂ of the transitions between bands has a local peak of 7.1 at 4.6 eV. For light polarised across c, the ε₂ of the transitions between bands is already over 1 at 0.3 eV, the lowest energy that is looked at, so no onset is given. A clear window, in which it stays under 1 just above the plasmon, is looked for only where the plasmon lies under 5 eV.", "At 633 nm, depending on the polarisation, it reflects 63% across c and 71% along c, a contrast of 8 points.", "Between 0.5 and 5 eV, a small sphere of it in water absorbs with its most prominent peak at 2.88 eV, where its cross-section for each volume is 47 μm² per μm³ and ε is −1.4 + 3.7i for the polarisation that absorbs most. By 5 eV that cross-section has risen further, to 60. The sphere's plasmon needs ε₁ near −3.5 and a small ε₂.", "From 5.14 eV to 5.60 eV, ε₁ is negative for one polarisation and positive for another, and that is the widest of several such stretches. But to count as hyperbolic it has to be larger in size than ε₂ in both, and no such range is 0.05 eV wide. Within that stretch it comes nearest at 5.29 eV, where ε is 0.60 + 6.4i across c and −0.65 + 7.0i along c.", "The remaining notes are on the crystal's structure and ground state.", "Another structure of this formula, one built by analogy with a form of CaPt₂Ge₂, in space group P2_1/m, lies 13 meV per atom below the crystal."]}, "run_times": {"this_property": ["r²SCAN single point with independent-particle optics (10 atoms, 256 k-points, 128-point k-mesh for the optics, 172 bands, k·p interpolation between the k-points): 2.4 min on 4 vCPUs (Intel Xeon)."]}}